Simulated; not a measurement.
{"formula": "LaIrO3", "space_group": "Pnma", "property": "elastic stiffness", "method": {"name": "r²SCAN, from the stresses under strains of about 1% with the atoms relaxed, at 0 K", "program": "dft", "known_error": "In our tests of r²SCAN on semiconductors and insulators without moments, the bulk modulus was typically 6% from the measured one (167 crystals), and the shear modulus 4%, mostly too high (57)."}, "notes": ["The constants are the independent ones, in Voigt's notation, with x along a and y in the plane of a and b.", "The first three moduli are a polycrystal's, as Hill's means of Reuss's and Voigt's bounds, and they give the sound speeds and the Debye temperature. The hydrostatic bulk modulus is a single crystal's, in the limit of zero pressure. The minimum conductivity is Cahill's estimate of what vibrations alone would carry in the same solid fully disordered, at high temperature, and isn't the crystal's.", "An elastically stable crystal can still have unstable vibrations.", "The values leave out spin–orbit coupling.", "The remaining notes are on the crystal's structure and ground state.", "In our tests on compounds of Rh, Ir, Pd, Pt or Au with oxygen or a halogen, the gap in r²SCAN was typically 30 to 50% narrower than HSE06's, which may itself be too wide."], "caution": "Some of these results are doubtful; see the notes after them.", "values": {"bulk_modulus_GPa": 202, "shear_modulus_GPa": 54.7, "young_modulus_GPa": 150, "poisson_ratio": 0.38, "elastically_stable": true, "elastic_constants_GPa": {"C11": 269, "C12": 146, "C13": 202, "C22": 343, "C23": 145, "C33": 230, "C44": 32.0, "C55": 113, "C66": 59.4}, "density_g_per_cm3": 9.89, "hydrostatic_bulk_modulus_GPa": 200, "bulk_modulus_bounds_GPa": [200, 203], "shear_modulus_bounds_GPa": [45.2, 64.2], "universal_anisotropy_index": 2.1, "bulk_over_shear_modulus": 3.69, "young_moduli_along_x_y_z_GPa": [90.6, 248, 74.0], "linear_compressibilities_along_x_y_z_per_TPa": [1.06, 1.39, 2.54], "longitudinal_sound_speed_km_per_s": 5.27, "transverse_sound_speed_km_per_s": 2.35, "mean_sound_speed_km_per_s": 2.65, "debye_temperature_K": 338, "minimum_lattice_thermal_conductivity_W_per_m_K": 1.0}, "structure": {"cell": {"a": 5.897, "b": 7.928, "c": 5.446}, "sites": [["La", "4c", 0.0715, 0.25, 0.4775], ["Ir", "4a", 0, 0, 0], ["O", "4c", 0.4703, 0.25, 0.6044], ["O", "8d", 0.1978, 0.5509, 0.6866]], "relaxed_in": "r²SCAN", "starting_structure": "a calculated one from the Alexandria database"}, "ground_state": {"method": "r²SCAN", "program": "dft", "energy_above_hull_meV_per_atom": 75, "magnetic_order": "none"}, "notes_on_the_results": {"notes": ["The crystal is so anisotropic that its polycrystal's shear modulus, and what follows from that, is only a rough guide."]}, "run_times": {"this_property": ["r²SCAN relaxation in a fixed cell for the elastic constants, 5 runs (20 atoms, 72 k-points): from 21 s to 80 s (both of those: 4 steps) on 4 vCPUs, summing to 3.5 min.", "r²SCAN relaxation in a fixed cell for the elastic constants, 2 runs (20 atoms, 72 k-points, 4 steps): 11 s each on 16 vCPUs (AMD EPYC).", "Together these used 20 vCPU-minutes."]}}